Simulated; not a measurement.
{"formula": "InAl2P3", "space_group": "Cc", "property": "point defect", "of": {"defect": "Mg on In's site"}, "method": {"name": "DD-RSH-CAM supercell at one k-point, with the atoms held where r²SCAN left them after a search in PBEsol, and corrected for its size", "program": "VASP 6.6.1, with our DFT code for the band gap and the permittivities, and pydefect 0.10.1 for the correction", "known_error": "Four deep acceptors' levels were 0.4 to 1.2 eV deeper than measured."}, "notes": ["Charges from +1 to −1 were calculated, in a supercell of 48 atoms whose images lie 10.5 Å apart. There, at one mean-value k-point, away from Γ, VASP relaxed ten defect structures with PBEsol, and then, with r²SCAN, the best at each charge that the defect held. A relaxation stops, often at its first step in the second functional, once it is predicted to gain under 4 meV more in the first or 8 meV in the second, and that gain is counted. One that runs out of steps may have up to 50 meV left. The size correction (after Kumagai and Oba) uses a static permittivity of 10.4 to 10.5 by axis.", "Only the nearest neighbours are listed, so longer bonds may be left out.", "A shallow level's depth isn't the hybrid's own, since the model takes its mass and permittivity from the study in r²SCAN.", "The remaining notes are on the crystal's structure and ground state.", "The gap in r²SCAN is typically 20 to 30% too narrow, by our tests."], "caution": "Some of these results are doubtful; see the notes after them.", "structure": {"cell": {"a": 6.87, "b": 11.917, "c": 6.865, "beta": 109.34}, "sites": [["In", "4a", 0, 0.0863, 0], ["Al", "4a", 0.0002, 0.4172, 1], ["Al", "4a", 0.0007, 0.2535, 0.5006], ["P", "4a", 0.1067, 0.4179, 0.3672], ["P", "4a", 0.1331, 0.2609, 0.869], ["P", "4a", 0.137, 0.093, 0.3906]], "relaxed_in": "r²SCAN", "starting_structure": "a calculated one from the Alexandria database"}, "values": {"host_band_gap_eV": 2.46, "stable_charges": [0, -1], "transition_levels": [{"charges": "0/-1", "above_valence_band_eV": 0.07, "below_conduction_band_eV": 2.4, "kind": "shallow acceptor"}]}, "ground_state": {"method": "r²SCAN", "program": "our DFT code", "energy_above_hull_meV_per_atom": 3, "magnetic_order": "none"}, "notes_on_the_results": {"notes": ["VASP then ran DD-RSH-CAM on two of the defect's structures and on the perfect cell, with the atoms held. Those are the states that were stable in r²SCAN or might become so, and the hybrid hasn't tested any other charge. The valence-band top is the perfect cell's highest level, moved by r²SCAN's step from its k-point to the true top, and the gap of 2.5 eV is DD-RSH-CAM's by our DFT code. DD-RSH-CAM's share of exact exchange falls from 100% at short range to 12% at long range, which is the inverse of the crystal's electronic permittivity, and is half way between at 0.4 Å.", "As the Fermi level rises through the gap, the defect's charge goes from 0 to −1. (0/−1) is shallow: no deeper state of its hole was found, and a hydrogen-like model with a calculated band mass of 0.53 free-electron masses binds it by roughly 0.065 eV. No positive state was found to be stable in the gap.", "Counting from the valence-band top, the study from r²SCAN's energies, in HSE06's gap of 2.3 eV, has (0/−1) shallow, about 0.065 eV from the valence-band top by a hydrogen-like model.", "At a charge of −1, it has 4 P at 2.50 Å, where In had 4 P at 2.55 Å.", "In DD-RSH-CAM some of the charge is in a band at a charge of 0, so that state is left out.", "These further numbers aren't settled. A state at a charge of 0 isn't counted, since some of the charge is in a band. If it is counted, then by DD-RSH-CAM's own states, at 0 and −1, (0/−1) lies 0.40 eV above the valence-band top. The energy of so spread a hole depends on the cell. At its one k-point, the perfect crystal's highest filled level lies 0.06 eV below the valence-band top, and the hole gains up to 0.23 eV by exchange with itself."]}, "run_times": {"this_property": ["Our DFT code, r²SCAN DFPT permittivity and Born charges with their ground state (12 atoms, 4×4×4 k-mesh, 6×6×6 k-mesh for the density and further k-points of its own for the field's response): 79 s on 16 vCPUs (AMD EPYC).", "Our DFT code, RPA@r²SCAN dielectric matrix at one q-point with its ground state (12 atoms, 3 k-points, 1,106 empty bands, 150 eV screening cutoff): 45 s on 16 vCPUs (AMD EPYC).", "Our DFT code, DD-RSH-CAM single point (12 atoms, 36 k-points): 57 s on 16 vCPUs (Intel Xeon 6975P-C).", "Our DFT code, r²SCAN single point (12 atoms, 36 k-points): 9 s on 4 vCPUs (Intel Xeon 6975P-C).", "Our DFT code, HSE06 single point (12 atoms, 36 k-points): 42 s on 16 vCPUs (AMD EPYC).", "Our DFT code, r²SCAN single point with band energies (12 atoms, 80 k-points, bands at 4 k-points): 13 s on 4 vCPUs (Intel Xeon Platinum 8375C).", "Our DFT code, r²SCAN DFPT Γ-point phonons, permittivity and Born charges with their ground state (12 atoms, 4×4×4 k-mesh, 6×6×6 k-mesh for the density and further k-points of its own for the field's response): 7 s on one H100 GPU.", "pydefect, finite-size charge corrections, 10 runs: 2 s each on 4 vCPUs, summing to 20 s.", "Its runs, timed or not, include those on the perfect crystal, and the semilocal search for the defect's structures."]}}